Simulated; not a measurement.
{"series": "A free film of HfO2 with faces that come from the fluorite cube's {111}, 8 layers of cations thick, at its crystal's own lattice, bare", "what_changes": "the phase and its face", "about": "These values are gathered from the members' own records, and the series may have further members that aren't given here. A pair of members is compared in the methods that have both. The methods disagree on it if two put it in opposite orders, each by more than any stated margin, and it's otherwise too close to tell if one is within that margin. Signs are counted likewise. A percentage is null where the mean size is within the margin. Agreement between methods doesn't show that they're right.", "quantities": [{"quantity": "the mean surface energy of its two faces, in J/m²", "methods_and_checks": ["Single points, in VASP unless another code is named, on r²SCAN+rVV10 structures that the learned potential PET-MAD searched, at 0 K with static nuclei. One-shot HSE06 is HSE06's energy and levels on r²SCAN+rVV10's orbitals, without self-consistency. r²SCAN+rVV10's bare surface energies, as means over Wulff shapes, against 17 measured on oxides, nearly all by calorimetry on powders: 28% off on average (our mark is 25%), and 7 are too large in size; the changes between them are 79% off (mark 50%), and 37 of 49 go the right way. This missed our marks. The measurements disagree too: monoclinic ZrO2 has 3.45 J/m² by its heat of solution (Radha et al., 2009), and 1.93 by that of adsorbing water (Drazin and Castro, 2015). r²SCAN+rVV10's shifts of the outer atoms, against 18 from diffraction on TiO2, Al2O3, MgO and ZnO: 64% off on average (our mark is 40%), and 12 are too large in size; 16 of 18 have the right sign. This missed our marks. A search with twice the effort, from another seed, found a lower form, by over 0.02 J/m², in 0 of 40 bare films that keep their phase. The largest gain was 0.00 J/m², or 0% of their mean surface energy. The records give the forms so found, but a film with no such start may have missed as much."], "members": [{"member": "cubic (Fm-3m), (111)", "note": "It keeps its phase only while its symmetry is held.", "r²SCAN+rVV10": 1.342, "r²SCAN": 1.083, "PBEsol": 1.04, "LDA": 1.303, "one-shot HSE06": 0.977}, {"member": "cubic P-43m (the rhombohedral R3m phase before any strain), (111)", "note": "It keeps its phase only while its symmetry is held. Its cut leaves two unlike faces.", "r²SCAN+rVV10": 1.483, "r²SCAN": 1.234, "PBEsol": 1.174, "LDA": 1.417, "one-shot HSE06": 1.12}, {"member": "monoclinic (P2₁/c), (-111)", "r²SCAN+rVV10": 1.504, "r²SCAN": 1.261, "PBEsol": 1.177, "LDA": 1.394, "one-shot HSE06": 1.129}, {"member": "monoclinic (P2₁/c), (111)", "r²SCAN+rVV10": 1.731, "r²SCAN": 1.486, "PBEsol": 1.401, "LDA": 1.645, "one-shot HSE06": 1.351}, {"member": "non-polar orthorhombic (Pbcn), (111)", "note": "A film that we count as having left this phase is 0.45 J/m² lower in r²SCAN+rVV10. Any faces with which it leaves its phase are passed over, so its faces needn't be those that it has at other thicknesses.", "r²SCAN+rVV10": 1.707, "r²SCAN": 1.487, "PBEsol": 1.371, "LDA": 1.575, "one-shot HSE06": 1.352}, {"member": "polar orthorhombic (Pca2₁), (111)", "note": "Its faces have over 11 μC/cm² of uncancelled charge."}, {"member": "polar orthorhombic (Pmn2₁), (011)", "note": "It has left its phase, as it was cut, and its middle fits the monoclinic (P2₁/c) crystal."}, {"member": "polar orthorhombic (Pmn2₁), (110)", "r²SCAN+rVV10": 1.659, "r²SCAN": 1.412, "PBEsol": 1.335, "LDA": 1.576, "one-shot HSE06": 1.288}, {"member": "rhombohedral (R3), (111)", "note": "It has left its phase, as it was cut, and its middle fits the polar orthorhombic (Pca2₁) crystal."}, {"member": "tetragonal (P4₂/nmc), (101)", "r²SCAN+rVV10": 1.558, "r²SCAN": 1.317, "PBEsol": 1.241, "LDA": 1.472, "one-shot HSE06": 1.201}], "agreement": {"margin": 0.02, "all methods": {"on_each_member's_sign": {"agree": 7, "disagree": 0}, "on_each_pair's_order": {"agree": 18, "disagree": 1, "too_close_to_tell": 2}}, "r²SCAN against r²SCAN+rVV10": {"on_each_member's_sign": {"agree": 7, "disagree": 0}, "on_each_pair's_order": {"agree": 20, "disagree": 0, "too_close_to_tell": 1}, "mean_difference": -0.243, "mean_absolute_difference_as_percent_of_the_mean_size": 15.5, "mean_absolute_difference_in_changes_between_members_as_percent_of_their_mean_size": 7.7}, "PBEsol against r²SCAN+rVV10": {"on_each_member's_sign": {"agree": 7, "disagree": 0}, "on_each_pair's_order": {"agree": 20, "disagree": 0, "too_close_to_tell": 1}, "mean_difference": -0.321, "mean_absolute_difference_as_percent_of_the_mean_size": 20.4, "mean_absolute_difference_in_changes_between_members_as_percent_of_their_mean_size": 8.7}, "LDA against r²SCAN+rVV10": {"on_each_member's_sign": {"agree": 7, "disagree": 0}, "on_each_pair's_order": {"agree": 19, "disagree": 1, "too_close_to_tell": 1}, "mean_difference": -0.086, "mean_absolute_difference_as_percent_of_the_mean_size": 5.5, "mean_absolute_difference_in_changes_between_members_as_percent_of_their_mean_size": 20.9}, "one-shot HSE06 against r²SCAN+rVV10": {"on_each_member's_sign": {"agree": 7, "disagree": 0}, "on_each_pair's_order": {"agree": 19, "disagree": 0, "too_close_to_tell": 2}, "mean_difference": -0.367, "mean_absolute_difference_as_percent_of_the_mean_size": 23.4, "mean_absolute_difference_in_changes_between_members_as_percent_of_their_mean_size": 6.7}}}, {"quantity": "the film's energy over the compound's usual crystal, in meV per cation", "methods_and_checks": ["Single points, in VASP unless another code is named, on r²SCAN+rVV10 structures that the learned potential PET-MAD searched, at 0 K with static nuclei. One-shot HSE06 is HSE06's energy and levels on r²SCAN+rVV10's orbitals, without self-consistency. r²SCAN+rVV10's bare surface energies, as means over Wulff shapes, against 17 measured on oxides, nearly all by calorimetry on powders: 28% off on average (our mark is 25%), and 7 are too large in size; the changes between them are 79% off (mark 50%), and 37 of 49 go the right way. This missed our marks. The measurements disagree too: monoclinic ZrO2 has 3.45 J/m² by its heat of solution (Radha et al., 2009), and 1.93 by that of adsorbing water (Drazin and Castro, 2015). r²SCAN+rVV10's shifts of the outer atoms, against 18 from diffraction on TiO2, Al2O3, MgO and ZnO: 64% off on average (our mark is 40%), and 12 are too large in size; 16 of 18 have the right sign. This missed our marks. A search with twice the effort, from another seed, found a lower form, by over 0.02 J/m², in 0 of 40 bare films that keep their phase. The largest gain was 0.00 J/m², or 0% of their mean surface energy. The records give the forms so found, but a film with no such start may have missed as much."], "members": [{"member": "cubic (Fm-3m), (111)", "note": "It keeps its phase only while its symmetry is held.", "r²SCAN+rVV10": 433.5, "r²SCAN": 419.1, "PBEsol": 382.0, "LDA": 389.6, "one-shot HSE06": 405.7}, {"member": "cubic P-43m (the rhombohedral R3m phase before any strain), (111)", "note": "It keeps its phase only while its symmetry is held. Its cut leaves two unlike faces.", "r²SCAN+rVV10": 409.0, "r²SCAN": 390.2, "PBEsol": 359.2, "LDA": 373.2, "one-shot HSE06": 378.8}, {"member": "monoclinic (P2₁/c), (-111)", "r²SCAN+rVV10": 255.6, "r²SCAN": 214.2, "PBEsol": 199.9, "LDA": 236.9, "one-shot HSE06": 191.8}, {"member": "monoclinic (P2₁/c), (111)", "r²SCAN+rVV10": 328.0, "r²SCAN": 281.7, "PBEsol": 265.6, "LDA": 311.8, "one-shot HSE06": 256.0}, {"member": "non-polar orthorhombic (Pbcn), (111)", "note": "A film that we count as having left this phase is 0.45 J/m² lower in r²SCAN+rVV10. Any faces with which it leaves its phase are passed over, so its faces needn't be those that it has at other thicknesses.", "r²SCAN+rVV10": 440.8, "r²SCAN": 371.8, "PBEsol": 390.5, "LDA": 480.4, "one-shot HSE06": 319.2}, {"member": "polar orthorhombic (Pca2₁), (111)", "note": "Its faces have over 11 μC/cm² of uncancelled charge.", "r²SCAN+rVV10": 374.4, "r²SCAN": 343.8, "PBEsol": 328.4, "LDA": 361.5, "one-shot HSE06": 326.6}, {"member": "polar orthorhombic (Pmn2₁), (011)", "note": "It has left its phase, as it was cut, and its middle fits the monoclinic (P2₁/c) crystal.", "r²SCAN+rVV10": 283.0, "r²SCAN": 241.9, "PBEsol": 228.1, "LDA": 263.8, "one-shot HSE06": 217.8}, {"member": "polar orthorhombic (Pmn2₁), (110)", "r²SCAN+rVV10": 411.7, "r²SCAN": 381.9, "PBEsol": 358.0, "LDA": 387.7, "one-shot HSE06": 370.5}, {"member": "rhombohedral (R3), (111)", "note": "It has left its phase, as it was cut, and its middle fits the polar orthorhombic (Pca2₁) crystal.", "r²SCAN+rVV10": 378.6, "r²SCAN": 351.7, "PBEsol": 332.6, "LDA": 354.0, "one-shot HSE06": 333.4}, {"member": "tetragonal (P4₂/nmc), (101)", "r²SCAN+rVV10": 399.4, "r²SCAN": 377.2, "PBEsol": 351.3, "LDA": 371.3, "one-shot HSE06": 364.9}], "agreement": {"margin": 3.0, "all methods": {"on_each_member's_sign": {"agree": 10, "disagree": 0}, "on_each_pair's_order": {"agree": 35, "disagree": 8, "too_close_to_tell": 2}}, "r²SCAN against r²SCAN+rVV10": {"on_each_member's_sign": {"agree": 10, "disagree": 0}, "on_each_pair's_order": {"agree": 40, "disagree": 4, "too_close_to_tell": 1}, "mean_difference": -34.0, "mean_absolute_difference_as_percent_of_the_mean_size": 9.2, "mean_absolute_difference_in_changes_between_members_as_percent_of_their_mean_size": 25.2}, "PBEsol against r²SCAN+rVV10": {"on_each_member's_sign": {"agree": 10, "disagree": 0}, "on_each_pair's_order": {"agree": 44, "disagree": 0, "too_close_to_tell": 1}, "mean_difference": -51.8, "mean_absolute_difference_as_percent_of_the_mean_size": 14.0, "mean_absolute_difference_in_changes_between_members_as_percent_of_their_mean_size": 8.0}, "LDA against r²SCAN+rVV10": {"on_each_member's_sign": {"agree": 10, "disagree": 0}, "on_each_pair's_order": {"agree": 41, "disagree": 1, "too_close_to_tell": 3}, "mean_difference": -18.4, "mean_absolute_difference_as_percent_of_the_mean_size": 7.1, "mean_absolute_difference_in_changes_between_members_as_percent_of_their_mean_size": 30.5}, "one-shot HSE06 against r²SCAN+rVV10": {"on_each_member's_sign": {"agree": 10, "disagree": 0}, "on_each_pair's_order": {"agree": 38, "disagree": 6, "too_close_to_tell": 1}, "mean_difference": -54.9, "mean_absolute_difference_as_percent_of_the_mean_size": 14.8, "mean_absolute_difference_in_changes_between_members_as_percent_of_their_mean_size": 41.7}}}, {"quantity": "the film's gap, in eV", "methods_and_checks": ["Single points, in VASP unless another code is named, on r²SCAN+rVV10 structures that the learned potential PET-MAD searched, at 0 K with static nuclei. One-shot HSE06 is HSE06's energy and levels on r²SCAN+rVV10's orbitals, without self-consistency. The crystals' ionisation energies in HSE06, one-shot or self-consistent, against 9 from photoemission on oxides and GaN: 7% off on average (our mark is 10%), and 3 are too large in size; the changes between them are 71% off (mark 50%), and 24 of 27 go the right way. This missed our marks. A search with twice the effort, from another seed, found a lower form, by over 0.02 J/m², in 0 of 40 bare films that keep their phase. The largest gain was 0.00 J/m², or 0% of their mean surface energy. The records give the forms so found, but a film with no such start may have missed as much. One-shot gaps are wider than self-consistent ones by 10% in TiO2, 32% in CeO2, and within 5% of them in our other compounds that had both."], "members": [{"member": "cubic (Fm-3m), (111)", "note": "It keeps its phase only while its symmetry is held.", "r²SCAN+rVV10": 4.38, "one-shot HSE06": 5.55}, {"member": "cubic P-43m (the rhombohedral R3m phase before any strain), (111)", "note": "It keeps its phase only while its symmetry is held. Its cut leaves two unlike faces.", "r²SCAN+rVV10": 4.34, "one-shot HSE06": 5.59}, {"member": "monoclinic (P2₁/c), (-111)", "r²SCAN+rVV10": 4.15, "one-shot HSE06": 5.36}, {"member": "monoclinic (P2₁/c), (111)", "r²SCAN+rVV10": 4.42, "one-shot HSE06": 5.63}, {"member": "non-polar orthorhombic (Pbcn), (111)", "note": "A film that we count as having left this phase is 0.45 J/m² lower in r²SCAN+rVV10. Any faces with which it leaves its phase are passed over, so its faces needn't be those that it has at other thicknesses.", "r²SCAN+rVV10": 4.52, "one-shot HSE06": 5.74}, {"member": "polar orthorhombic (Pca2₁), (111)", "note": "Its faces have over 11 μC/cm² of uncancelled charge.", "r²SCAN+rVV10": 1.38, "one-shot HSE06": 2.55}, {"member": "polar orthorhombic (Pmn2₁), (011)", "note": "It has left its phase, as it was cut, and its middle fits the monoclinic (P2₁/c) crystal.", "r²SCAN+rVV10": 4.18, "one-shot HSE06": 5.4}, {"member": "polar orthorhombic (Pmn2₁), (110)", "r²SCAN+rVV10": 3.97, "one-shot HSE06": 5.2}, {"member": "rhombohedral (R3), (111)", "note": "It has left its phase, as it was cut, and its middle fits the polar orthorhombic (Pca2₁) crystal.", "r²SCAN+rVV10": 1.45, "one-shot HSE06": 2.63}, {"member": "tetragonal (P4₂/nmc), (101)", "r²SCAN+rVV10": 4.74, "one-shot HSE06": 5.95}], "agreement": {"margin": 0.05, "one-shot HSE06 against r²SCAN+rVV10": {"on_each_member's_sign": {"agree": 10, "disagree": 0}, "on_each_pair's_order": {"agree": 41, "disagree": 0, "too_close_to_tell": 4}, "mean_difference": 1.21, "mean_absolute_difference_as_percent_of_the_mean_size": 32.2, "mean_absolute_difference_in_changes_between_members_as_percent_of_their_mean_size": 2.5}}}, {"quantity": "the crystal's ionisation energy through the film's faces, as their mean, in eV", "methods_and_checks": ["Single points, in VASP unless another code is named, on r²SCAN+rVV10 structures that the learned potential PET-MAD searched, at 0 K with static nuclei. One-shot HSE06 is HSE06's energy and levels on r²SCAN+rVV10's orbitals, without self-consistency. The crystals' ionisation energies in HSE06, one-shot or self-consistent, against 9 from photoemission on oxides and GaN: 7% off on average (our mark is 10%), and 3 are too large in size; the changes between them are 71% off (mark 50%), and 24 of 27 go the right way. This missed our marks. A search with twice the effort, from another seed, found a lower form, by over 0.02 J/m², in 0 of 40 bare films that keep their phase. The largest gain was 0.00 J/m², or 0% of their mean surface energy. The records give the forms so found, but a film with no such start may have missed as much. One-shot gaps are wider than self-consistent ones by 10% in TiO2, 32% in CeO2, and within 5% of them in our other compounds that had both."], "members": [{"member": "cubic (Fm-3m), (111)", "note": "It keeps its phase only while its symmetry is held.", "r²SCAN+rVV10": 7.2, "one-shot HSE06": 7.9}, {"member": "cubic P-43m (the rhombohedral R3m phase before any strain), (111)", "note": "It keeps its phase only while its symmetry is held. Its cut leaves two unlike faces.", "r²SCAN+rVV10": 7.69, "one-shot HSE06": 8.39}, {"member": "monoclinic (P2₁/c), (-111)", "r²SCAN+rVV10": 7.29, "one-shot HSE06": 8.03}, {"member": "monoclinic (P2₁/c), (111)", "r²SCAN+rVV10": 7.39, "one-shot HSE06": 8.13}, {"member": "non-polar orthorhombic (Pbcn), (111)", "note": "A film that we count as having left this phase is 0.45 J/m² lower in r²SCAN+rVV10. Any faces with which it leaves its phase are passed over, so its faces needn't be those that it has at other thicknesses.", "r²SCAN+rVV10": 7.89, "one-shot HSE06": 8.62}, {"member": "polar orthorhombic (Pca2₁), (111)", "note": "Its faces have over 11 μC/cm² of uncancelled charge."}, {"member": "polar orthorhombic (Pmn2₁), (011)", "note": "It has left its phase, as it was cut, and its middle fits the monoclinic (P2₁/c) crystal."}, {"member": "polar orthorhombic (Pmn2₁), (110)", "r²SCAN+rVV10": 7.18, "one-shot HSE06": 7.93}, {"member": "rhombohedral (R3), (111)", "note": "It has left its phase, as it was cut, and its middle fits the polar orthorhombic (Pca2₁) crystal."}, {"member": "tetragonal (P4₂/nmc), (101)", "r²SCAN+rVV10": 7.64, "one-shot HSE06": 8.35}], "agreement": {"margin": 0.05, "one-shot HSE06 against r²SCAN+rVV10": {"on_each_member's_sign": {"agree": 7, "disagree": 0}, "on_each_pair's_order": {"agree": 19, "disagree": 0, "too_close_to_tell": 2}, "mean_difference": 0.724, "mean_absolute_difference_as_percent_of_the_mean_size": 9.7, "mean_absolute_difference_in_changes_between_members_as_percent_of_their_mean_size": 7.5}}}, {"quantity": "the mean surface stress, in N/m", "methods_and_checks": ["Single points, in VASP unless another code is named, on r²SCAN+rVV10 structures that the learned potential PET-MAD searched, at 0 K with static nuclei. One-shot HSE06 is HSE06's energy and levels on r²SCAN+rVV10's orbitals, without self-consistency. It hasn't been checked against measurements. A search with twice the effort, from another seed, found a lower form, by over 0.02 J/m², in 0 of 40 bare films that keep their phase. The largest gain was 0.00 J/m², or 0% of their mean surface energy. The records give the forms so found, but a film with no such start may have missed as much."], "members": [{"member": "cubic (Fm-3m), (111)", "note": "It keeps its phase only while its symmetry is held.", "r²SCAN+rVV10": 6.42}, {"member": "cubic P-43m (the rhombohedral R3m phase before any strain), (111)", "note": "It keeps its phase only while its symmetry is held. Its cut leaves two unlike faces.", "r²SCAN+rVV10": 5.87}, {"member": "monoclinic (P2₁/c), (-111)", "r²SCAN+rVV10": 3.16}, {"member": "monoclinic (P2₁/c), (111)", "r²SCAN+rVV10": 3.51}, {"member": "non-polar orthorhombic (Pbcn), (111)", "note": "A film that we count as having left this phase is 0.45 J/m² lower in r²SCAN+rVV10. Any faces with which it leaves its phase are passed over, so its faces needn't be those that it has at other thicknesses.", "r²SCAN+rVV10": 1.78}, {"member": "polar orthorhombic (Pca2₁), (111)", "note": "Its faces have over 11 μC/cm² of uncancelled charge."}, {"member": "polar orthorhombic (Pmn2₁), (011)", "note": "It has left its phase, as it was cut, and its middle fits the monoclinic (P2₁/c) crystal."}, {"member": "polar orthorhombic (Pmn2₁), (110)", "r²SCAN+rVV10": 4.71}, {"member": "rhombohedral (R3), (111)", "note": "It has left its phase, as it was cut, and its middle fits the polar orthorhombic (Pca2₁) crystal."}, {"member": "tetragonal (P4₂/nmc), (101)", "r²SCAN+rVV10": 5.56}]}, {"quantity": "the vacuum's level beside the polarisation's negative face, over that beside its positive one, in eV", "methods_and_checks": ["Single points, in VASP unless another code is named, on r²SCAN+rVV10 structures that the learned potential PET-MAD searched, at 0 K with static nuclei. One-shot HSE06 is HSE06's energy and levels on r²SCAN+rVV10's orbitals, without self-consistency. It hasn't been checked against measurements. A search with twice the effort, from another seed, found a lower form, by over 0.02 J/m², in 0 of 40 bare films that keep their phase. The largest gain was 0.00 J/m², or 0% of their mean surface energy. The records give the forms so found, but a film with no such start may have missed as much."], "members": [{"member": "polar orthorhombic (Pca2₁), (111)", "note": "Its faces have over 11 μC/cm² of uncancelled charge.", "r²SCAN+rVV10": 3.68, "r²SCAN": 3.68, "PBEsol": 3.34, "LDA": 3.32}, {"member": "polar orthorhombic (Pmn2₁), (011)", "note": "It has left its phase, as it was cut, and its middle fits the monoclinic (P2₁/c) crystal.", "r²SCAN+rVV10": 0.0, "r²SCAN": 0.0, "PBEsol": 0.0, "LDA": 0.0}, {"member": "rhombohedral (R3), (111)", "note": "It has left its phase, as it was cut, and its middle fits the polar orthorhombic (Pca2₁) crystal.", "r²SCAN+rVV10": 3.69, "r²SCAN": 3.69, "PBEsol": 3.36, "LDA": 3.33}], "agreement": {"margin": 0.05, "all methods": {"on_each_member's_sign": {"agree": 2, "disagree": 0, "too_close_to_tell": 1}, "on_each_pair's_order": {"agree": 2, "disagree": 0, "too_close_to_tell": 1}}, "r²SCAN against r²SCAN+rVV10": {"on_each_member's_sign": {"agree": 2, "disagree": 0, "too_close_to_tell": 1}, "on_each_pair's_order": {"agree": 2, "disagree": 0, "too_close_to_tell": 1}, "mean_difference": 0.0, "mean_absolute_difference_as_percent_of_the_mean_size": 0.0, "mean_absolute_difference_in_changes_between_members_as_percent_of_their_mean_size": 0.0}, "PBEsol against r²SCAN+rVV10": {"on_each_member's_sign": {"agree": 2, "disagree": 0, "too_close_to_tell": 1}, "on_each_pair's_order": {"agree": 2, "disagree": 0, "too_close_to_tell": 1}, "mean_difference": -0.223, "mean_absolute_difference_as_percent_of_the_mean_size": 9.1, "mean_absolute_difference_in_changes_between_members_as_percent_of_their_mean_size": 9.2}, "LDA against r²SCAN+rVV10": {"on_each_member's_sign": {"agree": 2, "disagree": 0, "too_close_to_tell": 1}, "on_each_pair's_order": {"agree": 2, "disagree": 0, "too_close_to_tell": 1}, "mean_difference": -0.24, "mean_absolute_difference_as_percent_of_the_mean_size": 9.8, "mean_absolute_difference_in_changes_between_members_as_percent_of_their_mean_size": 9.8}}}, {"quantity": "the polar shift in the film's middle, as a percentage of the crystal's", "methods_and_checks": ["Single points, in VASP unless another code is named, on r²SCAN+rVV10 structures that the learned potential PET-MAD searched, at 0 K with static nuclei. One-shot HSE06 is HSE06's energy and levels on r²SCAN+rVV10's orbitals, without self-consistency. It hasn't been checked against measurements. A search with twice the effort, from another seed, found a lower form, by over 0.02 J/m², in 0 of 40 bare films that keep their phase. The largest gain was 0.00 J/m², or 0% of their mean surface energy. The records give the forms so found, but a film with no such start may have missed as much."], "members": [{"member": "polar orthorhombic (Pca2₁), (111)", "note": "Its faces have over 11 μC/cm² of uncancelled charge.", "r²SCAN+rVV10": 74.0}, {"member": "polar orthorhombic (Pmn2₁), (011)", "note": "It has left its phase, as it was cut, and its middle fits the monoclinic (P2₁/c) crystal."}, {"member": "polar orthorhombic (Pmn2₁), (110)", "r²SCAN+rVV10": 100.0}, {"member": "rhombohedral (R3), (111)", "note": "It has left its phase, as it was cut, and its middle fits the polar orthorhombic (Pca2₁) crystal."}]}]}